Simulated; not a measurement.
{"formula": "TlHgCl3", "space_group": "Pnma", "property": "the gap and the moments in HISS, a hybrid with two range separations", "method": {"name": "a middle-range hybrid, starting from the crystal as relaxed in r²SCAN+rVV10", "program": "dft", "run_in": "HISS", "in_general": "HISS has exact exchange only at middle range (Lucero et al., 2012). Spin–orbit coupling and zero-point motion are left out. Allowing for those, in our tests it usually beat HSE06 in main-group semiconductors above 1.5 eV (tetrahedral ones mostly within 0.3), copper and silver halides, and wide-gap ionic crystals, though there it stays too narrow. Narrower gaps were too wide, and transition-metal oxides' by up to 3 eV. The DFT code gives the levels and the moments, and our own scripts find the band edges among them.", "caveats": ["Spin–orbit coupling, which is left out, may narrow this gap. In our tests on 202 insulators with thallium, pooled over methods from PBE and r²SCAN to hybrids and G₀W₀, it took 0.15 eV off the gap in the median, and up to 1.0.", "The authors of HISS fitted its three parameters partly to the band gaps of a small set of solids, and this crystal may have been among them."]}, "notes": ["The DFT code calculated the crystal as relaxed in r²SCAN+rVV10, with no atom moved, in HISS, which has exact exchange only at middle range, on PBE: at most 36%, where two electrons are 0.8 Å apart, and none where they meet or are far apart."], "values": {"band_gap_by_HISS_in_eV": 3.88, "excess_of_the_least_direct_gap_over_the_band_gap_by_HISS_in_eV": 0}, "structure": {"cell": {"a": 8.911, "b": 4.275, "c": 14.072}, "sites": [["Tl", "4c", 0.0601, 0.25, 0.1704], ["Hg", "4c", 0.3268, 0.25, 0.95], ["Cl", "4c", 0.2201, 0.25, 0.7909], ["Cl", "4c", 0.3441, 0.25, 0.5134], ["Cl", "4c", 0.4594, 0.25, 0.1044]], "relaxed_in": "r²SCAN+rVV10", "starting_structure": "a calculated one from the Materials Project"}, "notes_on_the_results": {"notes": ["Band gap (HISS): 3.88 eV, direct, at the zone-boundary point k = (0, 0, 0.5). Spin–orbit coupling, which is left out, may narrow this gap. In our tests on 202 insulators with thallium, pooled over methods from PBE and r²SCAN to hybrids and G₀W₀, it took 0.15 eV off the gap in the median, and up to 1.0. r²SCAN+rVV10's own gap is 2.76 eV, and direct. Here k is in the reciprocal axes of the conventional cell."]}, "run_times": {"this_calculation": ["HISS single point with band energies (20 atoms, 24 k-points, bands at 7 k-points): 3.3 min on 32 vCPUs (AMD EPYC)."]}}